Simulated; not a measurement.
{"material": "amorphous SiO₂/largely crystalline HfO₂ with an oxide layer of 50% Ca and 50% Ce, at 10.9×10¹⁴ cations/cm²", "family": "thinner and thicker dipole layers between amorphous silica and largely crystalline hafnia", "design": {"dopant": "Ca", "codopant": "Ce", "share": 50, "cations": 12}, "added_cations_1e14_per_cm2": {"Ca": 5.44, "Ce": 5.44}, "method": "Learned potentials made this structure. NEP89 quenched the two films, and PET-MAD relaxed them, and then, with every mass set to 25 u, melted the middle of the stack at 5000 K, held it at 3200 K for 4.5 ps, cooled it to 1400 K in 9 ps and then to 100 K, and relaxed it. r²SCAN at 500 eV (PAW, Γ point, dipole correction) then relaxed it for up to 12 steps, towards 0.12 eV/Å. Atoms tagged 0 stayed where the potentials put them, and those tagged 2 moved as one body. The undoped stacks' and crystalline oxides' values were calculated beforehand in the DFT code, with the same PAW files. A threshold shift is the vacuum step of a blank, which is the same stack with a layer of HfO₂, less this stack's. The blank's layer has as many cations as this one. What HSE06 adds to the blank is taken from a blank with eight. No cell was tested for whether bonds still join the silica to the hafnia.", "check_against_measurements": "At this dose the method failed its check. With La, Al and Y, mean shifts from the blank were 0.37 V off, where predicting no shift gives 0.29, though the three came out in the measured order. From the stack with no layer, which wasn't the check's zero, they were 0.20 V off. The measured values were interpolated or scaled from other doses, and the other elements and quantities are unchecked at this one. No measured shift was compared for Ca. No measured shift was compared for Ce.", "limits": "There is no silicon channel, gate metal or fixed charge, and the layer was put at the interface by hand. The potentials have no explicit long-range electrostatics. PET-MAD's energies favour large dipoles more than r²SCAN's do, so it probably exaggerates differences between layers. The slab's free faces can set its gap. The melt's height is fixed by an assumed volume for each oxide, which the added thickness mostly repeats.", "note": "This is one small glass. Its step scatters from glass to glass by 0.6 to 1.2 V, depending on the layer, so only the mean of many is a prediction. A state's shares are as the DFT code divides it among the atoms, and another division would give other shares.", "zero_of_the_shifts": "The blank only adds HfO₂ to HfO₂, which should shift nothing, yet its vacuum step lies 0.41 ± 0.05 V from that of the stack with no layer, for an unknown cause. So the zero of these shifts is unsure by about that much, and those from the blank were mostly more negative than the measured ones.", "threshold_shift_of_all_cells_V": {"mean": -0.842, "standard_error": 0.06, "cells": 122, "mean_from_the_stack_with_no_layer": -0.416}, "left_out_of_the_mean_because": "the gap was under 0.2 eV", "r2SCAN": {"vacuum_step_hafnia_less_silica_eV": 0.696, "slab_gap_eV": 0.034, "highest_filled_state_shares": {"Si": 0.0, "O": 0.95, "Hf": 0.04, "Ca": 0.0, "Ce": 0.01}, "lowest_empty_state_shares": {"Si": 0.0, "O": 0.03, "Hf": 0.0, "Ca": 0.0, "Ce": 0.97}, "threshold_shift_V": -1.959, "largest_force_left_eV_per_angstrom": 0.083, "dopants": {"Ca": {"effective_coordination_number": 4.89, "oxygen_bond_angstrom": 2.341, "share_of_its_oxygens_on_Si": 0.57, "share_of_its_oxygens_on_Hf": 0.39}, "Ce": {"effective_coordination_number": 4.59, "oxygen_bond_angstrom": 2.211, "share_of_its_oxygens_on_Si": 0.48, "share_of_its_oxygens_on_Hf": 0.41}}, "Si_O_Si_bridges": 38, "oxygens_on_one_Si": 20, "O_O_bonds": 0}, "structure_from_the_learned_potentials": {"cell_angstrom": [10.5, 10.5, 31.0], "elements": "Si Si O O Si O Si O Si Si O O O O O O Si O O Si O O Si O O O O O Si O O O O Si O O Si Si O O Si O Si Si O O Si Si O O O O O O Si O O O O O O O Si O O Si O Si Si O O Si O O O Hf Hf O Hf Hf O Hf Hf O O O O O O Hf O O O O O O O O O Hf Hf O O O Hf Hf O O O Hf O O O O Hf O Hf O O Hf Hf O Hf Hf Hf Hf O O O O O Hf O Hf O O O O O Hf O O O Hf O Ca Ce Ce O O O Ce Ce O O O Ca O O O Ca Ce Ca O Ca O Ca O O O O O Ce O", "tags": "101011110001111000100001101100000001100111100011101010011100011000010001112212221112122122111221222121121112122221211122121121211122221121211122111111111111111111111111111111", "positions_angstrom": [[9.188, 3.302, 13.686], [3.743, 7.962, 6.505], [3.871, 6.996, 12.344], [6.683, 7.696, 8.4], [10.035, 5.195, 15.606], [1.218, 7.738, 9.885], [6.322, 9.842, 12.433], [2.656, 5.57, 9.527], [7.82, 4.75, 7.558], [2.595, 2.684, 7.834], [5.491, 1.182, 6.671], [2.789, 10.294, 12.693], [4.506, 8.053, 17.155], [5.322, 0.495, 13.077], [6.131, 9.961, 10.796], [7.615, 5.301, 9.076], [2.109, 6.927, 8.814], [10.08, 1.79, 8.671], [6.109, 6.74, 10.811], [6.416, 6.373, 9.284], [4.412, 10.348, 8.633], [3.906, 3.559, 8.154], [4.159, 0.345, 7.097], [7.754, 10.284, 12.974], [6.008, 8.338, 12.873], [9.396, 4.462, 7.395], [3.475, 2.415, 12.987], [4.2, 1.155, 10.868], [6.806, 7.455, 6.788], [1.114, 6.364, 7.682], [6.284, 1.548, 9.168], [2.072, 2.208, 9.271], [2.573, 7.153, 5.653], [4.028, 4.717, 9.274], [5.128, 5.672, 8.622], [0.641, 1.472, 11.092], [0.06, 8.869, 9.622], [6.64, 1.864, 7.602], [7.368, 5.939, 6.533], [9.112, 4.856, 14.237], [1.906, 9.596, 13.883], [8.124, 2.997, 12.473], [2.577, 6.67, 13.297], [9.496, 8.738, 6.86], [3.752, 9.564, 6.205], [1.523, 3.654, 7.161], [3.876, 0.937, 12.462], [0.817, 1.183, 9.534], [4.317, 4.104, 10.754], [0.493, 5.216, 5.465], [10.435, 6.735, 15.88], [6.892, 3.44, 7.325], [8.99, 2.131, 14.812], [9.544, 8.254, 8.421], [1.056, 6.641, 6.09], [0.642, 4.045, 15.722], [9.796, 9.422, 10.916], [1.005, 10.144, 9.105], [3.296, 7.754, 8.069], [2.926, 1.389, 6.944], [8.011, 1.134, 7.205], [0.503, 10.43, 13.972], [5.488, 6.911, 12.312], [10.473, 7.84, 5.908], [5.292, 7.533, 6.172], [9.605, 1.288, 7.177], [10.063, 10.273, 6.795], [5.274, 0.466, 9.857], [0.107, 3.94, 6.457], [7.954, 8.522, 6.318], [10.096, 2.412, 6.068], [6.0, 8.717, 16.759], [5.643, 7.347, 19.99], [5.734, 5.695, 21.933], [1.872, 3.934, 23.718], [8.591, 0.433, 25.1], [6.955, 2.122, 20.113], [4.59, 7.439, 23.524], [3.345, 0.435, 25.109], [6.006, 2.184, 23.999], [8.55, 5.683, 21.731], [1.728, 9.142, 20.054], [9.069, 3.513, 18.134], [9.842, 3.937, 23.514], [0.448, 2.249, 21.794], [9.841, 0.436, 23.518], [4.641, 2.188, 25.476], [6.834, 5.794, 18.264], [4.59, 0.439, 23.522], [0.758, 5.685, 24.0], [3.192, 2.17, 21.302], [4.874, 4.85, 16.588], [8.433, 2.206, 21.576], [9.839, 7.436, 23.515], [1.871, 7.437, 23.72], [8.846, 4.951, 16.736], [9.889, 2.188, 25.474], [7.449, 9.186, 25.524], [7.448, 5.681, 25.529], [7.011, 9.233, 20.141], [6.005, 9.185, 24.002], [8.23, 3.976, 19.908], [0.174, 2.987, 13.051], [2.198, 2.185, 25.535], [9.634, 7.466, 21.402], [9.609, 0.461, 21.375], [3.0, 7.37, 19.82], [2.199, 9.186, 25.534], [8.497, 9.19, 21.627], [3.343, 7.435, 25.111], [7.12, 0.435, 23.708], [4.591, 3.942, 23.524], [1.87, 0.435, 23.721], [5.731, 9.196, 21.824], [0.758, 2.185, 24.003], [5.702, 2.178, 21.836], [7.052, 5.713, 20.356], [8.216, 7.424, 19.89], [9.89, 9.181, 25.474], [8.594, 7.432, 25.101], [9.692, 3.908, 21.433], [7.447, 2.183, 25.523], [4.286, 0.456, 21.313], [4.284, 7.456, 21.462], [0.757, 9.184, 24.003], [1.752, 5.725, 20.093], [7.121, 3.935, 23.709], [0.52, 9.119, 21.847], [2.563, 9.662, 15.336], [3.18, 9.216, 21.567], [7.117, 7.433, 23.716], [3.343, 3.935, 25.11], [9.889, 5.682, 25.471], [8.594, 3.932, 25.099], [0.566, 5.63, 21.822], [0.466, 0.288, 19.892], [4.64, 5.686, 25.486], [8.165, 0.429, 19.883], [2.197, 5.686, 25.53], [4.264, 3.901, 21.366], [5.675, 4.016, 19.936], [5.667, 0.472, 19.838], [4.642, 9.188, 25.48], [6.003, 5.683, 24.007], [6.866, 7.623, 15.928], [0.599, 1.693, 15.868], [1.886, 3.554, 11.754], [4.716, 5.935, 18.252], [2.341, 5.893, 17.697], [6.115, 3.201, 14.482], [5.989, 5.641, 13.172], [9.616, 0.568, 12.446], [5.895, 3.463, 12.588], [6.948, 8.948, 18.096], [7.428, 2.411, 17.993], [2.507, 2.026, 17.253], [6.969, 1.515, 15.912], [3.188, 5.664, 21.637], [2.908, 6.211, 14.803], [3.004, 4.147, 19.613], [3.618, 10.482, 17.306], [2.033, 7.6, 16.509], [8.486, 7.276, 17.589], [1.68, 8.046, 13.423], [2.823, 4.149, 16.165], [5.682, 10.211, 16.195], [6.703, 5.442, 15.43], [10.339, 2.09, 17.89], [1.785, 5.457, 12.532], [0.245, 4.171, 19.596], [1.709, 9.038, 17.902], [3.039, 0.248, 19.546], [1.723, 2.135, 19.362], [0.433, 7.398, 19.824]]}, "structure_after_r2SCAN": {"cell_angstrom": [10.5, 10.5, 31.0], "elements": "Si Si O O Si O Si O Si Si O O O O O O Si O O Si O O Si O O O O O Si O O O O Si O O Si Si O O Si O Si Si O O Si Si O O O O O O Si O O O O O O O Si O O Si O Si Si O O Si O O O Hf Hf O Hf Hf O Hf Hf O O O O O O Hf O O O O O O O O O Hf Hf O O O Hf Hf O O O Hf O O O O Hf O Hf O O Hf Hf O Hf Hf Hf Hf O O O O O Hf O Hf O O O O O Hf O O O Hf O Ca Ce Ce O O O Ce Ce O O O Ca O O O Ca Ce Ca O Ca O Ca O O O O O Ce O", "tags": "101011110001111000100001101100000001100111100011101010011100011000010001112212221112122122111221222121121112122221211122121121211122221121211122111111111111111111111111111111", "positions_angstrom": [[9.163, 3.24, 13.529], [3.743, 7.962, 6.505], [3.846, 6.86, 12.178], [6.683, 7.696, 8.4], [10.088, 5.094, 15.452], [1.218, 7.735, 9.883], [6.246, 9.793, 12.443], [2.653, 5.557, 9.501], [7.82, 4.75, 7.558], [2.595, 2.684, 7.834], [5.491, 1.182, 6.671], [2.748, 10.261, 12.526], [4.545, 7.911, 16.952], [5.253, 0.455, 13.068], [6.098, 9.949, 10.799], [7.615, 5.301, 9.076], [2.109, 6.927, 8.814], [10.08, 1.79, 8.671], [6.154, 6.71, 10.818], [6.416, 6.373, 9.284], [4.412, 10.348, 8.633], [3.906, 3.559, 8.154], [4.159, 0.345, 7.097], [7.692, 10.212, 12.967], [5.879, 8.298, 12.861], [9.396, 4.462, 7.395], [3.4, 2.382, 12.965], [4.214, 1.208, 10.849], [6.806, 7.455, 6.788], [1.114, 6.364, 7.682], [6.284, 1.548, 9.168], [2.072, 2.208, 9.271], [2.573, 7.153, 5.653], [4.028, 4.717, 9.274], [5.128, 5.672, 8.622], [0.66, 1.409, 11.081], [0.062, 8.86, 9.613], [6.64, 1.864, 7.602], [7.368, 5.939, 6.533], [9.036, 4.737, 14.16], [1.912, 9.502, 13.72], [8.075, 2.943, 12.328], [2.535, 6.576, 13.125], [9.496, 8.738, 6.86], [3.752, 9.564, 6.205], [1.523, 3.654, 7.161], [3.836, 0.918, 12.421], [0.819, 1.158, 9.526], [4.314, 4.09, 10.744], [0.493, 5.216, 5.465], [10.537, 6.624, 15.619], [6.892, 3.44, 7.325], [9.059, 1.933, 14.516], [9.544, 8.254, 8.421], [1.056, 6.641, 6.09], [0.639, 3.885, 15.488], [9.768, 9.408, 10.888], [1.005, 10.128, 9.075], [3.296, 7.754, 8.069], [2.926, 1.389, 6.944], [8.011, 1.134, 7.205], [0.49, 10.31, 13.833], [5.456, 6.848, 12.288], [10.473, 7.84, 5.908], [5.292, 7.533, 6.172], [9.605, 1.288, 7.177], [10.063, 10.273, 6.795], [5.268, 0.47, 9.857], [0.107, 3.94, 6.457], [7.954, 8.522, 6.318], [10.096, 2.412, 6.068], [6.037, 8.576, 16.566], [5.652, 7.204, 19.784], [5.748, 5.553, 21.718], [1.892, 3.795, 23.51], [8.612, 0.294, 24.892], [6.985, 1.978, 19.912], [4.611, 7.3, 23.316], [3.365, 0.296, 24.901], [6.026, 2.046, 23.791], [8.55, 5.553, 21.531], [1.739, 9.001, 19.864], [9.138, 3.409, 17.993], [9.863, 3.798, 23.305], [0.47, 2.12, 21.561], [9.862, 0.297, 23.309], [4.661, 2.049, 25.268], [6.858, 5.677, 18.013], [4.611, 0.3, 23.313], [0.779, 5.546, 23.791], [3.217, 2.028, 21.109], [4.813, 4.751, 16.404], [8.45, 2.064, 21.383], [9.86, 7.297, 23.306], [1.892, 7.298, 23.511], [8.975, 4.9, 16.654], [9.91, 2.049, 25.265], [7.47, 9.047, 25.315], [7.469, 5.542, 25.32], [7.023, 9.101, 19.953], [6.026, 9.046, 23.793], [8.217, 3.834, 19.733], [0.138, 3.049, 12.835], [2.219, 2.046, 25.327], [9.648, 7.329, 21.202], [9.621, 0.316, 21.177], [3.008, 7.246, 19.604], [2.22, 9.047, 25.326], [8.501, 9.053, 21.426], [3.364, 7.296, 24.903], [7.141, 0.296, 23.5], [4.611, 3.804, 23.316], [1.891, 0.296, 23.513], [5.736, 9.066, 21.608], [0.779, 2.046, 23.795], [5.726, 2.054, 21.609], [7.066, 5.579, 20.155], [8.22, 7.29, 19.699], [9.911, 9.042, 25.266], [8.615, 7.292, 24.892], [9.691, 3.777, 21.248], [7.468, 2.044, 25.314], [4.311, 0.307, 21.117], [4.292, 7.329, 21.264], [0.778, 9.045, 23.794], [1.75, 5.593, 19.877], [7.142, 3.796, 23.501], [0.529, 8.969, 21.633], [2.595, 9.582, 15.148], [3.184, 9.075, 21.384], [7.138, 7.294, 23.508], [3.364, 3.796, 24.902], [9.91, 5.543, 25.262], [8.614, 3.793, 24.89], [0.574, 5.502, 21.608], [0.481, 0.145, 19.699], [4.661, 5.547, 25.277], [8.184, 0.296, 19.677], [2.218, 5.547, 25.322], [4.286, 3.764, 21.17], [5.663, 3.92, 19.702], [5.68, 0.339, 19.617], [4.663, 9.049, 25.272], [6.024, 5.544, 23.799], [6.942, 7.527, 15.725], [0.686, 1.492, 15.786], [1.871, 3.501, 11.68], [4.706, 5.767, 18.132], [2.294, 5.746, 17.55], [6.207, 3.082, 14.418], [5.962, 5.577, 13.15], [9.559, 0.504, 12.436], [5.895, 3.458, 12.569], [6.974, 8.838, 17.9], [7.48, 2.316, 17.779], [2.532, 1.871, 17.072], [7.045, 1.313, 15.818], [3.21, 5.531, 21.392], [2.876, 6.047, 14.589], [3.0, 3.994, 19.404], [3.675, 10.36, 17.163], [2.104, 7.477, 16.353], [8.544, 7.204, 17.451], [1.687, 7.975, 13.218], [2.793, 3.984, 16.098], [5.714, 10.068, 15.99], [6.762, 5.307, 15.506], [10.357, 1.956, 17.708], [1.682, 5.434, 12.312], [0.234, 4.041, 19.394], [1.72, 8.948, 17.699], [3.057, 0.101, 19.369], [1.746, 1.984, 19.237], [0.428, 7.26, 19.592]]}, "run_times": ["melt and quench of 2 cells with the learned potential PET-MAD, 64 runs (174 atoms): 2,897 to 6,172 s each on 4 vCPUs (AMD EPYC, Intel Xeon).", "r²SCAN relaxation, 128 runs (174 atoms): 492 to 6,508 s each on 16 vCPUs (AMD EPYC, Intel Xeon).", "HSE06 single point, 3 runs (174 atoms): 1,021 to 1,399 s each on 16 vCPUs (Intel Xeon)."]}